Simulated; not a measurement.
{"formula": "LaScCu2Sn2", "space_group": "P-3m1", "property": "Mössbauer parameters", "of": {"nucleus": "119Sn"}, "method": {"name": "r²SCAN", "program": "dft", "known_error": "In our tests its isomer shifts missed 27 measured ones by 0.12 mm/s on average, and its splittings were typically a quarter off, and too large for tin(II)."}, "notes": ["The parameters are for atoms at rest. Velocities are for the γ ray of 23.87 keV. The splitting has the sign of eQVzz, for the excited level's tabulated quadrupole moment Q of −132 mb (Stone, IAEA, INDC(NDS)-0833, 2021).", "The isomer shift is against CaSnO₃ or SnO₂, from the density at the nucleus by a straight line that is fitted to the measured shifts of 27 sites. How well it ranks similar crystals hasn't been tested.", "Spin–orbit coupling is left out, which can move the gradients at and beside Sn. In our tests it moved some heavy elements' by next to nothing, and Bi's in Bi₂Se₃ by over half."], "structure": {"cell": {"a": 4.475, "c": 7.569}, "sites": [["La", "1a", 0, 0, 0], ["Sc", "1b", 0, 0, 0.5], ["Cu", "2d", "1/3", "2/3", 0.3367], ["Sn", "2d", "1/3", "2/3", 0.7242]], "relaxed_in": "r²SCAN", "starting_structure": "a calculated one from the Open Quantum Materials Database"}, "values": {"sites": {"Sn": {"isomer_shift_mm_per_s": 1.69, "quadrupole_splitting_mm_per_s": -0.23, "Vzz_1e21_V_per_m2": 2.77, "asymmetry": 0, "Vzz_axis": "along c (towards a neighbouring Cu)"}}}, "ground_state": {"method": "r²SCAN", "program": "dft", "energy_above_hull_meV_per_atom": 5, "magnetic_order": "none"}, "notes_on_the_results": {"notes": ["By Löwdin's projections, Sn's valence shell holds 1.42 s and 3.47 p electrons, of which the p orbital along the axis of Vzz holds 1.15 electrons, and the two across it 1.16 each on average. These counts move charge from anions to cations, so they compare only between sites with like neighbours, and to about 0.03 electron. In our tests an imbalance of under 0.2 electron followed the gradient poorly. In a few test crystals an s electron was worth about +3.6 mm/s of shift, and a p electron −0.4.", "The remaining notes are on the crystal's structure and ground state.", "The crystal's relaxation began in space group P3m1 with 6 atoms in the primitive cell, and ended within 0.03 Å of the higher symmetry of space group P-3m1."]}, "run_times": {"this_property": ["r²SCAN single point with electric field gradients (6 atoms, 3,564 k-points): 15 s on 16 vCPUs (AMD EPYC).", "r²SCAN single point with electric field gradients (6 atoms, 1,728 k-points): 27 s on 4 vCPUs (AMD EPYC).", "r²SCAN single point (6 atoms, 847 k-points): 21 s on 4 vCPUs (AMD EPYC).", "Together these used 7.2 vCPU-minutes."]}}